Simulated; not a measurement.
{"formula": "Nb2Co2GaBi", "space_group": "I-42d", "property": "lattice thermal conductivity", "of": {"temperature_K": 600}, "method": {"name": "the phonons' Boltzmann equation with three-phonon, four-phonon and isotope scattering, and wave-like tunnelling between branches, on forces from r²SCAN", "program": "The DFT code, phono3py 4.13 and FourPhonon 1.3, with our own scripts for the force constants", "known_error": "In our test of r²SCAN near 300 K on 44 crystals that are bonded in three dimensions, it lay typically 13% above single crystals' measured values and 50% above polycrystals', and one in ten was off by a factor of 2."}, "notes": ["The crystal is taken as perfectly ordered, and any mixing of its elements on one kind of site, as in a solid solution, would usually lower the conductivity, and greatly if their masses differ widely.", "The conductivity is a mean over directions, for the perfect lattice as it is at 0 K, whether or not that survives to this temperature.", "The force constants were fitted to the forces in 118 randomly displaced supercells, with Born charges found by perturbation theory with r²SCAN.", "The strongest bonds set the cubic forces' share, which says little of a loosely held atom.", "The carriers' medians are weighted by the heat that each mode carries, and that of the free path needn't be the product of the other two. These medians follow whichever modes still carry the heat, so more scattering can raise them.", "Branches are counted from the lowest at each wavevector.", "The phonons' mesh has 810 wavevectors, and a listed mode's share of the heat is that of all its equivalent wavevectors together. The modes nearest Γ also stand for the longer waves that the mesh misses, so their shares, and those of the lowest frequencies, depend on the mesh.", "Tunnelling between branches is in the conductivity, and is left out of the shares of the heat and of the medians.", "Wavevectors q are in the reciprocal axes of the conventional cell.", "The vibrations are calculated without spin–orbit coupling, which can shift them with such heavy atoms.", "The remaining notes are on the crystal's structure and ground state.", "r²SCAN puts the magnetic metals Cr, Fe and Co too low in energy beside many of their compounds, so one that has been made can seem unstable, most of all where that element is among its competing phases.", "In an intermetallic compound, boride, carbide or silicide of a transition metal, the gap in r²SCAN can be too wide as well as too narrow."], "structure": {"cell": {"a": 5.888, "c": 11.726}, "sites": [["Nb", "8c", 0, 0, 0.2403], ["Co", "8d", 0.2376, 0.25, 0.125], ["Ga", "4a", 0, 0, 0], ["Bi", "4b", 0, 0, 0.5]], "relaxed_in": "r²SCAN", "starting_structure": "a calculated one from the Open Quantum Materials Database"}, "values": {"conductivity_W_per_m_K": 6.0, "conductivity_by_axis_W_per_m_K": {"a": 6.6, "b": 6.6, "c": 4.8}, "isotopically_pure_conductivity_W_per_m_K": 6.0, "conductivity_in_100_nm_grains_W_per_m_K": 4.3, "conductivity_by_axis_within_one_100_nm_grain_W_per_m_K": {"a": 4.8, "b": 4.8, "c": 3.3}, "frequency_below_which_heat_is_carried_in_100_nm_grains_cm-1": {"50%": 78, "90%": 176}, "percent_of_heat_by_the_lowest_three_branches_in_100_nm_grains": 62, "lattice_thermal_diffusivity_mm2_per_s": 2.5, "isochoric_heat_capacity_MJ_per_m3_K": 2.4, "heat_carriers": {"median_free_path_nm": 28, "median_speed_km_per_s": 2.7, "median_lifetime_ps": 10, "percent_of_heat_capacity_that_carries_half_the_heat": 1.5}, "frequency_below_which_heat_is_carried_cm-1": {"50%": 69, "90%": 165}, "percent_of_heat_by_frequency_cm-1": {"0 to 20": 6, "20 to 40": 15, "40 to 60": 21, "60 to 80": 22, "80 to 100": 10, "100 to 120": 7, "120 to 140": 4, "140 to 160": 4, "160 to 180": 4, "180 to 200": 3, "over 200": 3}, "percent_of_heat_by_branch": {"1": 22, "2": 25, "3": 25, "4": 2, "5": 2, "6": 3, "7 to 36": 21}, "modes_that_carry_the_most_heat": [{"branch": 3, "at": "q = (1/9, 0, 1/5)", "equivalent_wavevectors": 8, "frequency_cm-1": 45, "speed_km_per_s": 5.1, "lifetime_ps": 25, "percent_of_heat": 3.5}, {"branch": 3, "at": "q = (1/9, 0, 0)", "equivalent_wavevectors": 4, "frequency_cm-1": 35, "speed_km_per_s": 5.5, "lifetime_ps": 30, "percent_of_heat": 3.0}, {"branch": 3, "at": "q = (1/9, 1/9, 1/5)", "equivalent_wavevectors": 8, "frequency_cm-1": 55, "speed_km_per_s": 4.9, "lifetime_ps": 20, "percent_of_heat": 2.4}, {"branch": 2, "at": "q = (1/9, 0, 0)", "equivalent_wavevectors": 4, "frequency_cm-1": 18, "speed_km_per_s": 2.8, "lifetime_ps": 83, "percent_of_heat": 2.2}, {"branch": 1, "at": "q = (1/9, 0, 1/5)", "equivalent_wavevectors": 8, "frequency_cm-1": 24, "speed_km_per_s": 2.8, "lifetime_ps": 47, "percent_of_heat": 2.0}, {"branch": 3, "at": "q = (2/9, 1/9, 1/5)", "equivalent_wavevectors": 16, "frequency_cm-1": 78, "speed_km_per_s": 4.6, "lifetime_ps": 11, "percent_of_heat": 2.0}, {"branch": 1, "at": "q = (1/9, 0, 0)", "equivalent_wavevectors": 4, "frequency_cm-1": 17, "speed_km_per_s": 2.7, "lifetime_ps": 74, "percent_of_heat": 1.9}, {"branch": 3, "at": "q = (1/9, 1/9, 0)", "equivalent_wavevectors": 4, "frequency_cm-1": 47, "speed_km_per_s": 5.2, "lifetime_ps": 21, "percent_of_heat": 1.6}], "heat_capacity_weighted_anharmonic_linewidth_percent_of_frequency": 1.2, "cubic_forces_at_classical_thermal_displacements_percent_of_harmonic": 17, "four_phonon_percent_of_heat_carrying_phonons_scattering": 5, "tunnelling_percent_of_conductivity": 5}, "ground_state": {"method": "r²SCAN", "program": "dft", "energy_above_hull_meV_per_atom": 74, "magnetic_order": "none"}, "notes_on_the_results": {"notes": ["The conductivity would be 6% higher without four-phonon scattering, and unchanged in the relaxation-time approximation.", "Our own correction for the longest sound waves, which phono3py's mesh samples poorly, gives 10% of the conductivity.", "The grains' walls are taken to scatter every phonon. The conductivity in grains includes 0.28 W/(m K) of tunnelling, which was calculated again with the walls' scattering added to the modes' widths. The values by axis within one grain include tunnelling.", "Tunnelling isn't calculated again for the mean values without four-phonon scattering and with one isotope of each element, but is held at 0.28 W/(m K).", "By the fitted force constants, the lowest optical mode at Γ is 86 cm⁻¹, moving the atoms mostly perpendicular to c, with 68% of its kinetic energy on Bi and 23% on Nb; and the lowest mode of the waves that double the cell, at the zone-boundary point q = (0, 0, 1), is 66 cm⁻¹, moving the atoms mostly perpendicular to c, with 62% of its kinetic energy on Bi, 22% on Nb and 13% on Co. A mode can be low because its atoms are heavy, so these shares needn't show which atom is held most loosely.", "A separate calculation of its harmonic spectrum, by frozen waves, found no imaginary mode at its own wavevectors."]}, "run_times": {"this_property": ["Drawing of randomly displaced supercells: 1 s on 4 vCPUs (Intel Xeon).", "r²SCAN single point, 98 runs: from 12 s (48 atoms, 2×2×2 k-mesh) to 89 s (60 atoms, 9 k-points) on 16 vCPUs, summing to 41 min.", "r²SCAN single point, 24 runs (36 atoms): from 25 s (9 k-points) to 65 s (12 k-points) on 4 vCPUs, summing to 18 min.", "r²SCAN DFPT permittivity and Born charges with their ground state (12 atoms, 147 k-points, further k-points of its own for the field's response): 30 s on 16 vCPUs (AMD EPYC).", "phono3py and FourPhonon, phonon Boltzmann transport with three-phonon scattering and randomly sampled four-phonon processes, after a fit of force constants to given forces (12 atoms, 810 three-phonon q-points): 4.1 min on 16 vCPUs (AMD EPYC).", "Together these used 13 vCPU-hours."]}}